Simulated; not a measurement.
{"material": "amorphous SiO₂/largely crystalline HfO₂ with an oxide layer of P, at 10.9×10¹⁴ cations/cm²", "family": "thinner and thicker dipole layers between amorphous silica and largely crystalline hafnia", "design": {"dopant": "P", "codopant": null, "share": 50, "cations": 12}, "added_cations_1e14_per_cm2": {"P": 10.88}, "method": "Learned potentials made this structure. NEP89 quenched the two films, and PET-MAD relaxed them, and then, with every mass set to 25 u, melted the middle of the stack at 5000 K, held it at 3200 K for 4.5 ps, cooled it to 1400 K in 9 ps and then to 100 K, and relaxed it. r²SCAN at 500 eV (PAW, Γ point, dipole correction) then relaxed it for up to 12 steps, towards 0.12 eV/Å. Atoms tagged 0 stayed where the potentials put them, and those tagged 2 moved as one body. The undoped stacks' and crystalline oxides' values were calculated beforehand in the DFT code, with the same PAW files. A threshold shift is the vacuum step of a blank, which is the same stack with a layer of HfO₂, less this stack's. In trials with P alone, at eight cations a cell, no chain of bonds joined the silica to the hafnia in 3 of 16 cells. The shift of such a cell is that of two separate faces with the oxide between them, and not of a bonded gate stack. The blank's layer has as many cations as this one. What HSE06 adds to the blank is taken from a blank with eight. No cell was tested for whether bonds still join the silica to the hafnia.", "check_against_measurements": "At this dose the method failed its check. With La, Al and Y, mean shifts from the blank were 0.37 V off, where predicting no shift gives 0.29, though the three came out in the measured order. From the stack with no layer, which wasn't the check's zero, they were 0.20 V off. The measured values were interpolated or scaled from other doses, and the other elements and quantities are unchecked at this one. No measured shift was compared for P.", "limits": "There is no silicon channel, gate metal or fixed charge, and the layer was put at the interface by hand. The potentials have no explicit long-range electrostatics. PET-MAD's energies favour large dipoles more than r²SCAN's do, so it probably exaggerates differences between layers. The slab's free faces can set its gap. The melt's height is fixed by an assumed volume for each oxide, which the added thickness mostly repeats.", "note": "This is one small glass. Its step scatters from glass to glass by 0.6 to 1.2 V, depending on the layer, so only the mean of many is a prediction. A state's shares are as the DFT code divides it among the atoms, and another division would give other shares.", "zero_of_the_shifts": "The blank only adds HfO₂ to HfO₂, which should shift nothing, yet its vacuum step lies 0.41 ± 0.05 V from that of the stack with no layer, for an unknown cause. So the zero of these shifts is unsure by about that much, and those from the blank were mostly more negative than the measured ones.", "threshold_shift_of_all_cells_V": {"mean": -1.039, "standard_error": 0.156, "cells": 119, "mean_from_the_stack_with_no_layer": -0.634}, "r2SCAN": {"vacuum_step_hafnia_less_silica_eV": 0.232, "slab_gap_eV": 3.938, "highest_filled_state_shares": {"O": 0.95, "Si": 0.0, "Hf": 0.05, "P": 0.0}, "lowest_empty_state_shares": {"O": 0.71, "Si": 0.27, "Hf": 0.0, "P": 0.02}, "threshold_shift_V": -1.378, "largest_force_left_eV_per_angstrom": 0.093, "dopants": {"P": {"effective_coordination_number": 3.84, "oxygen_bond_angstrom": 1.535, "share_of_its_oxygens_on_Si": 0.22, "share_of_its_oxygens_on_Hf": 0.42}}, "Si_O_Si_bridges": 44, "oxygens_on_one_Si": 9, "O_O_bonds": 0}, "structure_from_the_learned_potentials": {"cell_angstrom": [10.5, 10.5, 32.0], "elements": "O Si Si O O Si Si O O Si O O Si O O O O O Si O O O O O O O O O Si O O Si O O O Si Si O O O Si O O O Si O O Si O O Si Si Si O Si O O O O Si O O Si Si Si O Si Si O O O O O O Hf O Hf Hf O O O O Hf Hf O Hf O O O O O O Hf Hf O O Hf Hf O O Hf O O Hf Hf O O O O Hf Hf O O Hf O O Hf O O O O O Hf O O Hf O Hf O Hf O O O O Hf O O O Hf O O O O Hf O O O P O P O O P P O O O O P O P O O O O O P O P O O P O O O O O P P O O O O P O O", "tags": "011101000001011010001111010101010000000011110111101000111001010111011001112211222121221112221211221122122221111211211122121212111222221211221121111111111111111111111111111111111111111111", "positions_angstrom": [[0.079, 10.281, 7.55], [1.395, 1.74, 12.127], [6.921, 9.148, 12.153], [0.738, 3.534, 9.664], [1.404, 2.57, 7.347], [7.147, 2.889, 8.995], [5.028, 10.358, 6.915], [2.867, 2.865, 5.236], [10.083, 4.404, 7.57], [9.795, 4.608, 5.959], [2.537, 8.238, 8.319], [6.653, 1.483, 9.615], [1.362, 2.436, 5.725], [6.096, 7.843, 12.899], [6.1, 9.83, 10.977], [9.0, 10.304, 5.391], [7.654, 10.029, 13.237], [5.268, 10.115, 8.494], [1.043, 3.939, 8.146], [8.203, 4.44, 5.608], [10.066, 9.854, 12.461], [5.626, 2.82, 16.133], [2.513, 2.807, 11.638], [0.436, 9.032, 9.935], [4.459, 1.349, 6.611], [1.15, 6.776, 16.812], [0.972, 0.906, 5.335], [8.087, 9.689, 9.322], [0.024, 10.211, 5.913], [2.434, 5.46, 12.082], [4.045, 9.175, 6.382], [9.148, 9.741, 13.905], [6.815, 3.069, 7.391], [0.403, 8.743, 5.392], [2.076, 5.134, 7.752], [9.358, 0.05, 8.603], [3.682, 5.298, 7.974], [0.218, 3.483, 5.198], [10.279, 6.094, 5.509], [7.656, 1.917, 5.272], [5.25, 4.866, 10.555], [1.628, 8.139, 12.066], [10.416, 6.149, 12.343], [9.702, 0.74, 14.462], [0.621, 7.326, 6.132], [4.106, 5.433, 9.558], [7.942, 2.29, 15.167], [6.564, 10.382, 9.501], [7.912, 7.919, 11.478], [2.228, 7.192, 5.921], [0.805, 9.455, 11.523], [4.264, 2.882, 6.082], [7.805, 0.562, 6.137], [8.265, 0.832, 7.682], [10.015, 2.576, 10.174], [6.202, 3.978, 9.683], [8.612, 3.208, 9.659], [6.435, 10.212, 6.132], [4.238, 3.925, 7.34], [1.347, 6.575, 11.678], [4.31, 6.599, 7.22], [1.232, 6.584, 10.047], [3.308, 7.849, 6.93], [3.146, 4.06, 12.43], [1.104, 7.833, 9.005], [10.019, 1.063, 9.631], [7.058, 3.302, 5.82], [9.519, 6.563, 13.6], [4.665, 4.215, 11.893], [5.545, 3.432, 5.203], [0.199, 7.421, 7.716], [10.434, 2.321, 11.714], [9.666, 7.214, 23.066], [1.215, 4.433, 15.982], [4.196, 3.8, 25.276], [0.314, 3.803, 26.75], [5.511, 8.965, 22.615], [2.485, 7.589, 20.58], [5.611, 5.555, 24.793], [3.081, 5.55, 24.988], [2.756, 0.299, 26.799], [9.509, 9.045, 21.239], [6.859, 2.05, 26.376], [0.38, 5.493, 22.443], [8.333, 5.551, 24.988], [6.86, 9.049, 26.377], [4.654, 1.754, 21.023], [1.644, 0.234, 22.785], [10.03, 5.901, 15.017], [8.005, 7.299, 26.8], [5.564, 3.803, 26.748], [5.608, 2.053, 24.791], [2.104, 3.537, 20.226], [1.61, 9.048, 26.378], [7.003, 9.096, 21.261], [0.348, 3.822, 20.997], [1.61, 5.549, 26.379], [4.197, 7.301, 25.278], [9.606, 0.382, 23.119], [6.765, 7.091, 22.74], [1.61, 2.05, 26.376], [0.314, 0.303, 26.75], [7.568, 0.795, 19.604], [9.447, 3.8, 25.276], [9.446, 7.302, 25.277], [0.314, 7.305, 26.752], [0.359, 2.054, 24.793], [4.004, 1.186, 14.446], [0.41, 0.038, 18.281], [8.241, 7.446, 21.452], [5.369, 5.601, 22.69], [3.082, 9.049, 24.988], [2.263, 2.481, 21.941], [7.663, 5.531, 18.243], [8.006, 0.299, 26.799], [2.124, 5.519, 21.128], [8.328, 0.256, 21.372], [4.48, 3.838, 23.192], [2.755, 7.297, 26.801], [3.082, 2.052, 24.987], [4.32, 7.27, 23.157], [8.332, 9.051, 24.988], [3.177, 0.478, 21.441], [2.756, 3.8, 26.802], [1.525, 7.54, 22.336], [9.446, 0.301, 25.275], [4.412, 0.293, 23.153], [5.612, 2.128, 22.647], [6.91, 0.624, 22.698], [4.195, 0.301, 25.275], [5.564, 0.305, 26.749], [0.361, 5.555, 24.794], [8.332, 2.052, 24.986], [5.563, 7.304, 26.752], [0.419, 9.161, 22.697], [0.36, 9.054, 24.792], [8.518, 9.45, 15.652], [1.606, 9.588, 20.411], [6.861, 5.549, 26.378], [5.611, 9.054, 24.793], [10.214, 3.823, 23.337], [7.77, 4.074, 19.775], [8.006, 3.799, 26.801], [0.34, 2.092, 22.507], [1.729, 0.293, 11.478], [8.856, 5.244, 21.669], [8.697, 2.546, 21.605], [7.027, 2.65, 16.458], [1.601, 1.666, 13.759], [0.089, 6.981, 17.988], [7.403, 1.311, 17.25], [3.962, 9.014, 21.24], [6.86, 0.308, 18.346], [9.474, 2.217, 14.869], [7.787, 3.81, 17.092], [5.431, 0.048, 18.359], [9.423, 8.098, 13.939], [2.188, 1.296, 19.69], [7.062, 6.828, 12.199], [5.651, 5.578, 18.244], [1.125, 3.052, 16.71], [1.995, 6.366, 14.52], [9.906, 3.313, 14.015], [7.958, 6.025, 13.164], [7.668, 7.232, 16.775], [3.664, 6.845, 19.102], [1.026, 5.907, 15.493], [0.838, 7.299, 19.239], [2.904, 2.116, 14.535], [6.315, 5.994, 11.185], [1.241, 3.229, 18.167], [8.107, 3.923, 21.242], [6.799, 3.936, 22.132], [3.136, 3.607, 14.02], [10.289, 2.343, 16.303], [2.321, 2.288, 16.045], [5.13, 5.705, 20.699], [8.346, 8.575, 16.877], [4.535, 5.593, 19.275], [3.697, 4.327, 19.173], [9.763, 5.732, 17.983], [7.954, 6.861, 19.636], [9.806, 8.247, 17.478], [0.94, 0.329, 19.607], [10.429, 0.951, 20.64], [7.708, 9.452, 17.988]]}, "structure_after_r2SCAN": {"cell_angstrom": [10.5, 10.5, 32.0], "elements": "O Si Si O O Si Si O O Si O O Si O O O O O Si O O O O O O O O O Si O O Si O O O Si Si O O O Si O O O Si O O Si O O Si Si Si O Si O O O O Si O O Si Si Si O Si Si O O O O O O Hf O Hf Hf O O O O Hf Hf O Hf O O O O O O Hf Hf O O Hf Hf O O Hf O O Hf Hf O O O O Hf Hf O O Hf O O Hf O O O O O Hf O O Hf O Hf O Hf O O O O Hf O O O Hf O O O O Hf O O O P O P O O P P O O O O P O P O O O O O P O P O O P O O O O O P P O O O O P O O", "tags": "011101000001011010001111010101010000000011110111101000111001010111011001112211222121221112221211221122122221111211211122121212111222221211221121111111111111111111111111111111111111111111", "positions_angstrom": [[0.079, 10.281, 7.55], [1.372, 1.752, 12.12], [6.823, 9.214, 12.102], [0.73, 3.548, 9.659], [1.404, 2.57, 7.347], [7.128, 2.92, 9.008], [5.028, 10.358, 6.915], [2.867, 2.865, 5.236], [10.083, 4.404, 7.57], [9.795, 4.608, 5.959], [2.537, 8.238, 8.319], [6.634, 1.509, 9.602], [1.362, 2.436, 5.725], [6.009, 7.931, 12.879], [5.988, 9.864, 10.924], [9.0, 10.304, 5.391], [7.579, 10.197, 13.058], [5.268, 10.115, 8.494], [1.043, 3.939, 8.146], [8.203, 4.44, 5.608], [10.071, 9.924, 12.45], [5.45, 3.206, 15.647], [2.479, 2.828, 11.63], [0.416, 9.06, 9.916], [4.459, 1.349, 6.611], [0.871, 6.895, 16.808], [0.972, 0.906, 5.335], [8.077, 9.719, 9.338], [0.024, 10.211, 5.913], [2.33, 5.474, 12.13], [4.045, 9.175, 6.382], [9.032, 9.916, 13.821], [6.815, 3.069, 7.391], [0.403, 8.743, 5.392], [2.076, 5.134, 7.752], [9.358, 0.05, 8.603], [3.682, 5.298, 7.974], [0.218, 3.483, 5.198], [10.279, 6.094, 5.509], [7.656, 1.917, 5.272], [5.197, 4.877, 10.566], [1.619, 8.184, 12.038], [10.301, 6.287, 12.301], [9.521, 1.006, 14.243], [0.621, 7.326, 6.132], [4.065, 5.428, 9.553], [7.802, 2.646, 14.882], [6.548, 10.409, 9.495], [7.791, 7.972, 11.41], [2.228, 7.192, 5.921], [0.796, 9.494, 11.512], [4.264, 2.882, 6.082], [7.805, 0.562, 6.137], [8.265, 0.832, 7.682], [10.002, 2.591, 10.162], [6.181, 4.004, 9.707], [8.598, 3.227, 9.65], [6.435, 10.212, 6.132], [4.238, 3.925, 7.34], [1.282, 6.622, 11.707], [4.31, 6.599, 7.22], [1.211, 6.606, 10.06], [3.308, 7.849, 6.93], [3.077, 4.083, 12.444], [1.097, 7.844, 9.014], [10.023, 1.093, 9.591], [7.058, 3.302, 5.82], [9.365, 6.691, 13.541], [4.597, 4.25, 11.903], [5.545, 3.432, 5.203], [0.199, 7.421, 7.716], [10.408, 2.302, 11.688], [9.124, 7.575, 22.808], [1.144, 4.633, 15.774], [3.656, 4.168, 25.024], [-0.226, 4.171, 26.498], [4.994, 9.308, 22.381], [2.066, 7.902, 20.446], [5.071, 5.923, 24.541], [2.542, 5.918, 24.736], [2.216, 0.667, 26.547], [8.97, 9.399, 20.968], [6.32, 2.417, 26.124], [-0.118, 5.847, 22.212], [7.793, 5.919, 24.736], [6.32, 9.417, 26.125], [4.035, 2.181, 20.775], [1.114, 0.548, 22.578], [9.817, 6.047, 14.977], [7.465, 7.667, 26.548], [5.025, 4.171, 26.496], [5.069, 2.421, 24.539], [1.73, 3.884, 20.113], [1.071, 9.416, 26.126], [6.485, 9.475, 21.045], [-0.065, 4.222, 20.754], [1.07, 5.917, 26.127], [3.657, 7.668, 25.026], [9.063, 0.74, 22.852], [6.23, 7.459, 22.496], [1.07, 2.417, 26.124], [-0.225, 0.671, 26.498], [7.041, 1.164, 19.304], [8.908, 4.168, 25.024], [8.907, 7.67, 25.025], [-0.226, 7.673, 26.5], [-0.18, 2.422, 24.541], [3.848, 1.202, 14.617], [-0.062, 0.394, 18.051], [7.713, 7.811, 21.205], [4.832, 5.967, 22.439], [2.543, 9.417, 24.736], [1.731, 2.794, 21.804], [7.188, 5.892, 18.008], [7.466, 0.667, 26.547], [1.781, 5.838, 21.042], [7.81, 0.634, 21.088], [3.936, 4.224, 22.928], [2.215, 7.665, 26.549], [2.542, 2.42, 24.735], [3.768, 7.631, 22.878], [7.792, 9.419, 24.736], [2.628, 0.811, 21.246], [2.216, 4.167, 26.55], [0.984, 7.876, 22.121], [8.906, 0.669, 25.023], [3.912, 0.655, 22.896], [5.044, 2.514, 22.392], [6.412, 1.103, 22.375], [3.656, 0.669, 25.024], [5.024, 0.672, 26.497], [-0.179, 5.923, 24.542], [7.792, 2.419, 24.734], [5.024, 7.671, 26.5], [-0.133, 9.505, 22.443], [-0.179, 9.421, 24.54], [8.426, 9.748, 15.474], [1.084, 9.907, 20.196], [6.321, 5.917, 26.126], [5.071, 9.421, 24.542], [9.654, 4.194, 23.073], [7.195, 4.456, 19.514], [7.466, 4.167, 26.549], [-0.203, 2.453, 22.284], [1.734, 0.319, 11.452], [8.347, 5.608, 21.385], [8.224, 2.942, 21.276], [6.81, 3.021, 16.114], [1.525, 1.697, 13.75], [-0.283, 7.176, 17.882], [7.123, 1.687, 16.936], [3.478, 9.378, 20.989], [6.518, 0.65, 17.975], [9.332, 2.485, 14.635], [7.49, 4.193, 16.8], [5.124, 0.294, 17.8], [9.172, 8.224, 13.839], [1.682, 1.625, 19.5], [6.946, 6.902, 12.161], [5.172, 5.983, 17.967], [0.903, 3.305, 16.575], [1.718, 6.709, 14.459], [9.846, 3.552, 13.782], [7.835, 6.074, 13.092], [7.357, 7.606, 16.523], [3.138, 7.187, 18.851], [0.817, 6.124, 15.435], [0.371, 7.493, 19.182], [2.781, 2.169, 14.595], [6.179, 6.079, 11.155], [0.892, 3.578, 18.015], [7.579, 4.3, 20.975], [6.286, 4.296, 21.88], [3.056, 3.63, 14.02], [10.08, 2.626, 16.094], [2.105, 2.447, 16.041], [4.694, 6.149, 20.431], [8.123, 8.887, 16.693], [4.068, 5.979, 19.022], [3.285, 4.676, 18.968], [9.32, 5.987, 17.825], [7.486, 7.241, 19.362], [9.545, 8.48, 17.304], [0.442, 0.661, 19.392], [9.915, 1.287, 20.404], [7.506, 9.848, 17.733]]}, "run_times": ["melt and quench of 2 cells with the learned potential PET-MAD, 64 runs (186 atoms): 3,452 to 8,199 s each on 4 vCPUs (AMD EPYC, Intel Xeon).", "r²SCAN relaxation, 126 runs (186 atoms): 158 to 898 s each on 16 vCPUs (AMD EPYC, Intel Xeon).", "HSE06 single point, 4 runs (186 atoms): 742 to 1,096 s each on 16 vCPUs (AMD EPYC)."]}